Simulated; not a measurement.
{"formula": "IrIn2", "space_group": "Fddd", "property": "phonon-limited electrical resistivity", "method": {"name": "An attempt at harmonic phonons and their coupling to the electrons by linear response in r²SCAN, without spin–orbit coupling", "program": "dft", "known_error": "In our tests, several metals that have been made had an imaginary phonon in PBEsol, and of the 48 that didn't, three had one in r²SCAN."}, "notes": ["The remaining notes are on the crystal's structure and ground state.", "A real form can lie above another if it is made at high pressure or temperature. DFT can also misrank two forms, as r²SCAN puts rutile above anatase, and hcp Co above bcc."], "values": {"resistivity_300K_microohm_cm": null}, "structure": {"origin_choice": 2, "cell": {"a": 5.361, "b": 9.902, "c": 18.062}, "sites": [["Ir", "16g", 0.125, 0.125, 0.2563], ["In", "16f", 0.125, 0.2793, 0.125], ["In", "16g", 0.125, 0.125, 0.5389]], "relaxed_in": "r²SCAN", "starting_structure": "a calculated one from the Materials Project"}, "ground_state": {"method": "r²SCAN", "program": "dft", "energy_above_hull_meV_per_atom": 29, "magnetic_order": "none"}, "notes_on_the_results": {"notes": ["No value is given. In r²SCAN it has an imaginary harmonic phonon, of 2.8i meV at Γ. The crystal may distort, or be held by its atoms' own motion, or the functional may be wrong. A mode this small can also come from too few k-points. In that phonon, In has 59% of the atoms' mean square displacement and Ir 41%. That displacement is 76% along a and 15% along b. Of the mean square motion between In and its nearest neighbours (Ir), 8% is along the bonds and the rest across them. Spin–orbit coupling is left out, which may matter with Ir.", "The remaining notes are on the crystal's structure and ground state.", "The crystal lies 29 meV per atom above another structure of this formula, one from Alexandria in space group Fm-3m."]}, "run_times": {"this_property": ["r²SCAN single point, 2 runs (12 atoms): 9 s (48 k-points) and 28 s (384 k-points) on 4 vCPUs (Intel Xeon 6975P-C).", "r²SCAN relaxation (12 atoms, 160 k-points, 4 steps): 53 s on 4 vCPUs (Intel Xeon Platinum 8124M).", "r²SCAN DFPT electron–phonon coupling with its ground state, Boltzmann resistivity and Eliashberg equations, stopped early after an imaginary phonon (12 atoms, 243 k-points, 9-point q-mesh): 4.9 min on 60 vCPUs (AMD EPYC).", "Together these used 5.0 vCPU-hours."]}}